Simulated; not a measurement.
{"formula": "Rb2ZrBr8", "space_group": "C2/m", "property": "refractive index and optical absorption", "method": {"name": "r²SCAN+rVV10 by independent particles, moved to HSE06's gap, without excitons, local fields, phonons or spin–orbit coupling", "program": "dft", "known_error": "In our tests on 54 crystals with direct gaps over 1.2 eV, it missed the refractive index measured below the gap by 3% on average, while Abbe numbers were about a quarter too high, and absorption near the edge was often only half the measured."}, "notes": ["Local fields would lower the index and the absorption most for light polarised perpendicular to its layers. In our tests on four layered semiconductors, that index less the one within the layers was 0.2 to 0.6 too high, so a large birefringence may be half the real one, and a small one many times too small or of the wrong sign.", "The onsets share the error of HSE06's gap. In our tests on 150 semiconductors to which it gave 1 to 4 eV, HSE06 missed the measured gap by 0.3 eV on average, and was up to about 1 eV too narrow in ionic ones.", "Coordinates of k are in the reciprocal axes of the conventional cell.", "The remaining notes are on the crystal's structure and ground state.", "The gap of a halide in r²SCAN+rVV10 is typically 25 to 35% too narrow, by our tests."], "values": {"refractive_index_at_long_wavelengths": 1.89, "electronic_permittivity": 3.61, "refractive_index_at_589_nm": 2.0, "refractive_index_at_589_nm_by_polarisation": {"along b": 1.78, "at 54° from c": 1.78, "at 22° from a": 2.44}, "birefringence_at_long_wavelengths": 0.481, "birefringence_at_589_nm": 0.668, "abbe_number": 9.0, "onset_of_direct_absorption_at_1_per_μm_eV": 3.43, "onset_above_band_gap_eV": 0.51, "onset_of_direct_absorption_at_10_per_μm_eV": 3.47, "direct_absorption_at_589_nm_per_μm": 0, "efficiency_of_an_ideal_solar_cell_0.5_μm_thick_by_direct_absorption_percent": 2.2}, "structure": {"cell": {"a": 11.381, "b": 10.979, "c": 8.141, "beta": 121.73}, "sites": [["Rb", "4i", 0.205, 0, 0.6173], ["Zr", "2a", 0, 0, 0], ["Br", "4i", 0.2703, 0, 0.261], ["Br", "4i", 0.4377, 0, 0.0827], ["Br", "8j", 0.032, 0.1671, 0.7948]], "relaxed_in": "r²SCAN+rVV10", "starting_structure": "a calculated one from the Alexandria database"}, "ground_state": {"method": "r²SCAN+rVV10", "program": "dft", "energy_above_hull_meV_per_atom": 91, "magnetic_order": "none"}, "notes_on_the_results": {"notes": ["Every transition is moved up by 0.81 eV, which makes the least direct gap 2.97 eV, as in HSE06. The band gap in HSE06 is 2.92 eV, and without phonons nothing is absorbed between the two.", "The transition across r²SCAN+rVV10's least direct gap, at a point near k = (0.5, 0, 0.07), is forbidden or nearly so: its Kane energy 2|p|²/m is under 0.01 eV. The first transition at that point whose mean Kane energy is 1 eV or more lies 0.55 eV higher.", "Direct absorption that is under 1 per μm, but can still matter in a thick piece, begins at the least direct gap of 2.97 eV.", "Some polarisation reaches 1 per μm at 3.14 eV, and at 3.90 eV all of them do, a spread of 0.76 eV. The first polarisation lies at 16° from a and the last at 53° from c, 84° apart. In between, the strongest absorption falls back to 0.93 per μm, at 3.40 eV.", "Up to 10 eV, the mean ε₂, smoothed by 0.1 eV, has 6 peaks, of which the lowest in energy and the most prominent are 9.1 at 3.6 eV, 4.1 at 4.9 eV, 2.4 at 6.7 eV and 3.1 at 8.0 eV.", "The mean indices, the absorption, its onsets and the efficiency are from n and k averaged over the three principal polarisations, whose permittivities are the eigenvalues of the complex tensor. The electronic permittivity is the mean of those eigenvalues in the static limit, and so needn't be the mean index squared.", "Sunlight (AM1.5G) offers 2.3 mA/cm² above the band gap of 2.92 eV, of which a film 500 nm thick on a mirror, with no reflection at its front, absorbs 0.9 by direct transitions. With only the radiative loss of a perfect absorber with that gap, a film's efficiency would be 2.2%."]}, "run_times": {"this_property": ["HSE06 single point with band energies (11 atoms, 3×3×3 k-mesh, bands at 7 k-points): 24 s on 16 vCPUs (Intel Xeon).", "r²SCAN+rVV10 single point with independent-particle optics (11 atoms, 45 k-points, 121 bands, k·p interpolation between the k-points): 55 s on 4 vCPUs (Intel Xeon).", "r²SCAN+rVV10 single point with independent-particle optics (11 atoms, 45 k-points, 1 k-point for the optics, 29 empty bands): 36 s on 4 vCPUs (Intel Xeon).", "Together these used 12 vCPU-minutes."]}}